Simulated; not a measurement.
{"formula": "RaSr3Cl8", "space_group": "I4/mmm", "property": "spin–orbit splittings at the band edges", "method": {"name": "r²SCAN with spin–orbit coupling", "program": "dft", "known_error": "In our tests on 11 semiconductors with no atom heavier than tellurium, r²SCAN's split-off energies were typically 5% under the measured ones (in Carrier and Wei, arXiv:cond-mat/0403409), while its gaps are usually too narrow, and its spin splittings have had only one test against measurement (Sakano et al., arXiv:1205.3005)."}, "notes": ["The bands, and so the gap, were made self-consistent with spin–orbit coupling, with no atom moved.", "The crystal has an inversion, which with time reversal keeps every level twofold, so no band's spins are split.", "The remaining notes are on the crystal's structure and ground state.", "Nearly all the compounds of Ra from which the hull is built are copies of like elements' compounds, so a missing competing phase is likelier than usual.", "The gap of a halide in r²SCAN+rVV10 is typically 25 to 35% too narrow, by our tests."], "structure": {"cell": {"a": 7.093, "c": 14.165}, "sites": [["Ra", "2a", 0, 0, 0], ["Sr", "2b", 0, 0, 0.5], ["Sr", "4d", 0, 0.5, 0.25], ["Cl", "16m", 0.2414, 0.2414, 0.371]], "relaxed_in": "r²SCAN+rVV10", "starting_structure": "a guess, made by putting other elements into another crystal's structure, with its cell estimated from like compounds, by learned potentials and a fit to DFT's volumes"}, "values": {"r²SCAN_gap_without_the_coupling_eV": 5.81, "r²SCAN_gap_with_the_coupling_eV": 5.81, "valence_top_at": "Γ", "conduction_bottom_at": "Γ", "valence_spin_splitting_meV": 0, "valence_spin_splitting_coefficient_α_eV_Å": 0, "conduction_spin_splitting_meV": 0, "conduction_spin_splitting_coefficient_α_eV_Å": 0}, "ground_state": {"method": "r²SCAN+rVV10", "program": "dft", "energy_above_hull_meV_per_atom": 25, "magnetic_order": "none"}, "notes_on_the_results": {"notes": ["Without the coupling, neither edge is a threefold level that lies clear of the other bands, so no split-off energy is given."]}, "run_times": {"this_property": ["r²SCAN single point, 2 runs (12 atoms): 13 s (32 k-points) and 29 s (147 k-points) on 4 vCPUs (Intel Xeon).", "r²SCAN single point with band energies, 2 runs (12 atoms, 32 k-points): 27 s (bands at 16 k-points) and 38 s (bands at 40 k-points) on 4 vCPUs (Intel Xeon).", "r²SCAN+SOC single point with band energies (12 atoms, 32 k-points, with a search for the band edges over many further k-points): 2.8 min on 16 vCPUs (Intel Xeon).", "Together these used 52 vCPU-minutes."]}}